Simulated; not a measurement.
{"molecule": "SiF(NMe2)", "what": "The cross section and rate for the ionisation of (dimethylamido)fluorosilicon by electrons, with its polarisability, in the gas", "formula": "C2H6FNSi", "ligands": {"NMe2": "dimethylamido"}, "about": "Each species is calculated as one molecule in vacuum, in its lowest form found. Molecules are chosen to fill series, and some have never been made.", "series": ["The ions of MF(NMe2), in the gas", "The ions of Si(NMe2)X, in the gas", "The ions of SiFX, in the gas", "The ions of SiFₙ(NMe2), in the gas", "The ions of SiF₂₋ₙ(NMe2)ₙ, in the gas", "The ions of SiF(NMe2)ₙ, in the gas"], "method": {"structure": "The lowest form found of the neutral, a singlet, from starts that the learned potential OrbMol-v2 proposed. It was relaxed in ωB97X-D3(BJ), in PySCF.", "cross_section": "The binary-encounter-Bethe (BEB) model of Kim and Rudd (Phys. Rev. A 50, 3954), a formula with no fitted constant, on the binding and kinetic energies of Hartree–Fock orbitals from PySCF 2.15.1. Those are in def2-TZVP. The level with the largest share (96%) of the orbital that ωB97X-D3(BJ)'s ion lacks is moved to ωB97M-V's vertical ionisation energy, as is any that lies above that, and the others keep Hartree–Fock's energies, which are often too deep. The rates depend strongly on those levels, so they're rougher than the peak. It's the total over all the ions that a collision gives, but leaves out excitation followed by autoionisation. Orbitals of like energies are listed together. Atoms beyond Ne have that basis uncontracted, and SBKJC core potentials, after Huo and Kim (Chem. Phys. Lett. 319, 576). Ionisation from those cores is left out.", "on_G₀W₀'s_levels": "The same sum, on ωB97X-D3(BJ)'s orbitals in that basis, with their binding energies from PySCF's G₀W₀ (density-fitted, by analytic continuation), and with no level moved. Each estimates a band of the photoelectron spectrum, without spin–orbit coupling, though beyond about 20 eV a real band often breaks up into satellites. Levels that DFT puts deeper than 40 eV only keep DFT's energies, and are marked so. A level's make-up is Löwdin's, in the free atoms' orbitals.", "dipole_and_polarisability": "ωB97M-V without its VV10 term, in PySCF, with all electrons in x2c-TZVPPall and diffuse functions. The polarisability is the electronic part alone, from the dipole in small static fields."}, "checks_against_measurements": ["On 13 measured peak cross sections of main-group molecules (etchants, CO2 and halides of Si, Ga, Ge and Sn), BEB on Hartree–Fock's levels is off by a mean of 1.54 Å² (20.6%), and it misses the limits that were set beforehand (20% in values, 50% in their differences, and 85% of those with the right sign). Its mean signed error is -9.8%, and its largest is 3.71 Å². Its differences between related molecules are 38% off, and 10 of the 11 that are clearly not zero have the right sign. On those 13, BEB on G₀W₀'s levels is off by 22.7%, and misses the limits too. On 7 more (alcohols, oxides of nitrogen and C2H2), which are too few to judge, the two are off by 12.5% and 20.6%, or 16.1% and 19.5% with a rough value for SiMe4.", "The rates, and the cross sections away from the peak, aren't checked.", "On 240 measured photoelectron bands up to 20 eV, of 50 small closed-shell molecules with no metal (matched in order), G₀W₀ is off by a mean of 0.24 eV (1.6%) and at most 1.0 eV, which passes the limit of 3% that was set beforehand. On 58 measured first bands of closed shells, many with heavy atoms, G₀W₀ is off by a mean of 0.15 eV (1.3%) and at most 0.5 eV, which passes the limit of 3% that was set beforehand. Radicals' aren't checked.", "On 16 measured polarisabilities (of hydrides, halides, three metallocenes and OsO4), ωB97M-V is off by a mean of 0.31 Å³ (3.6%), which passes the limit of 6% that was set beforehand, as do its trends. It had no case like this one, so this counts as unchecked."], "vertical_ionisation_energy_eV": {"ωB97M-V": 9.4, "PBE0-D3(BJ)": 9.19, "r²SCAN-D4": 9.03, "B2GP-PLYP-D3(BJ)": 9.24, "CCSD(T)": 9.36}, "Hartree–Fock_orbitals_[binding_eV,kinetic_eV,electrons]": [[9.6, 21.2, 2, "moved to the ionisation energy"], [10.4, 38.5, 2], [14.4, 34.7, 4], [15.1, 27.7, 2], [16.4, 52.0, 2], [17.1, 47.4, 2], [17.5, 52.3, 2], [17.6, 57.8, 2], [18.5, 53.4, 2], [19.9, 60.7, 2], [23.8, 37.7, 2], [26.3, 37.1, 2], [33.1, 47.0, 2], [42.6, 102.6, 2], [306.4, 435.9, 4], [423.5, 601.9, 2], [714.8, 1013.4, 2]], "BEB_cross_section_Å²": {"10 eV": 0.116, "12 eV": 0.684, "15 eV": 1.57, "20 eV": 3.68, "30 eV": 7.19, "50 eV": 10.3, "70 eV": 11.0, "100 eV": 10.9, "200 eV": 8.85, "500 eV": 5.29, "1000 eV": 3.23}, "its_peak": {"eV": 79, "Å²": 11.1}, "BEB_rate_coefficient_for_Maxwellian_electrons_m³_per_s": {"kT = 2 eV": {"value": 3.1e-16, "with_the_methods'_highest_and_lowest_ionisation_energies": [3.1e-16, 3.7e-16]}, "kT = 3 eV": {"value": 2.3e-15, "with_the_methods'_highest_and_lowest_ionisation_energies": [2.3e-15, 2.6e-15]}, "kT = 5 eV": {"value": 1.4e-14, "with_the_methods'_highest_and_lowest_ionisation_energies": [1.4e-14, 1.5e-14]}, "kT = 10 eV": {"value": 7.3e-14, "with_the_methods'_highest_and_lowest_ionisation_energies": [7.3e-14, 7.6e-14]}}, "on_G₀W₀'s_levels": {"G₀W₀_levels_[binding_eV,kinetic_eV,electrons,make-up]": [[9.5, 25.7, 2, "45% Si 3s, 32% Si 3p"], [9.7, 39.9, 2, "63% N 2p"], [13.6, 38.0, 4, "42% C 2p, 28% H 1s"], [14.4, 28.8, 2, "59% C 2p, 37% H 1s"], [14.8, 72.4, 2, "72% F 2p"], [15.2, 76.6, 2, "89% F 2p"], [16.0, 39.6, 2, "40% C 2p, 24% N 2p"], [16.1, 27.7, 2, "49% C 2p, 23% H 1s"], [16.8, 55.7, 2, "49% F 2p, 21% C 2p"], [17.9, 45.7, 2, "30% F 2p"], [21.2, 38.4, 2, "27% H 1s, 23% C 2s"], [23.5, 38.3, 2, "47% C 2s, 31% H 1s"], [28.2, 47.8, 2, "46% N 2s, 23% C 2s"], [36.4, 102.7, 2, "87% F 2s"], [280.4, 435.5, 4, "99% C 1s", "DFT's"], [392.4, 601.4, 2, "100% N 1s", "DFT's"], [673.1, 1012.9, 2, "100% F 1s", "DFT's"]], "BEB_cross_section_Å²": {"10 eV": 0.122, "12 eV": 0.727, "15 eV": 1.74, "20 eV": 4.3, "30 eV": 8.24, "50 eV": 11.6, "70 eV": 12.3, "100 eV": 12.1, "200 eV": 9.77, "500 eV": 5.81, "1000 eV": 3.54}, "its_peak": {"eV": 77, "Å²": 12.4}, "BEB_rate_coefficient_for_Maxwellian_electrons_m³_per_s": {"kT = 2 eV": 3.5e-16, "kT = 3 eV": 2.6e-15, "kT = 5 eV": 1.6e-14, "kT = 10 eV": 8.4e-14}, "agreement": "Its first level, at 9.50 eV, is 1% above ωB97M-V's vertical ionisation energy. Its peak is 12% above that on Hartree–Fock's levels, and its rate at kT = 3 eV is 12% above theirs."}, "in_ωB97M-V": {"dipole_moment_D": 2.5, "mean_polarisability_Å³": 9.63}, "atoms_in_ωB97X-D3(BJ)_Å": "Si 0.000 0.000 0.000; F 0.905 0.607 1.213; C -0.129 -2.006 2.001; N -0.473 -1.486 0.688; C -1.321 -2.376 -0.088; H 0.407 -2.958 1.910; H -1.034 -2.184 2.594; H 0.504 -1.296 2.530; H -2.270 -2.562 0.427; H -1.542 -1.930 -1.062; H -0.827 -3.340 -0.257", "run_times": ["ωB97X-D3(BJ) relaxations of a neutral species, with its vibrations, and its single points in four functionals and with spin–orbit coupling, and its ions at that structure, its Hartree–Fock orbitals and its dipole in small fields, in PySCF (11 atoms): 591 s on 4 vCPUs (AMD EPYC).", "ωB97X-D3(BJ) single points of a neutral and its cation, with the neutral's Hartree–Fock orbitals and G0W0 levels, in PySCF (11 atoms): 77 s on 4 vCPUs (AMD EPYC)."]}